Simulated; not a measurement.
{"subject": "Si₃Ge with P on 3.12% of the Ge sites (3.8×10²⁰ cm⁻³)", "series": ["Dopants on 3.12% of the Ge sites of Si₃Ge (3.8×10²⁰ cm⁻³)", "P on Ge in Si₃Ge"], "host": {"name": "Si₃Ge", "space_group": "P-4m2", "conventional_vectors_ang": {"a": [0.0, -3.886, 0.0], "b": [3.886, 0.0, 0.0], "c": [0.0, 0.0, 5.493]}, "about": "Its lattice was relaxed beforehand in our DFT code, with r²SCAN. It's an ordered model of an alloy whose real crystals are usually disordered.", "conduction_edge_at": "M", "valence_edge_at": "Γ"}, "cell": {"about": "One neutral dopant in a periodic cell with the undoped lattice, so the dopants form an ordered array, all of them substitutional, with no pairs, clusters or compensating defects. It doesn't show whether so much can be dissolved, or how much of it would be active in a real sample. In particular, one neutral dopant can't form a negative DX centre by taking another's electron.", "formula": "Ge31Si96P", "nearest_dopants_apart_ang": 15.5, "vectors_ang": [[7.771, 7.771, 10.985], [7.771, -7.771, -10.985], [-7.771, 7.771, -10.985]]}, "structure": {"method": "r²SCAN in VASP 6.6.1 (our patched build), on a k-mesh of 3×3×3, through Γ, with our own optimiser. PBEsol first relaxed 6 starts with no symmetry in a cell of 64 atoms: the dopant on its site, with its neighbours moved out or in, with a bond broken in either of two ways, and shaken. r²SCAN then relaxed the lowest few there, each with the symmetry that it nearly had, and the best once more with no symmetry and a bond stretched. The lowest, and up to three others that might be lower at this concentration, were then relaxed in this cell. A form with less symmetry is taken only if it's lower by about 0.03 eV. In r²SCAN, a dopant whose valence differs from the replaced atom's began with a moment, and unless one is given lost it, or was lower without it. A hybrid's own relaxation, which wasn't run, might trap a carrier that this leaves free.", "site": "Ge site, beside 4 Si", "point_group": "-42m", "keeps_the_site's_symmetry": true, "dopant's_move_ang": 0.0, "bonds_ang": ["Si 2.357", "Si 2.357", "Si 2.357", "Si 2.357"], "the_replaced_atom's_bonds_ang": ["Si 2.396", "Si 2.396", "Si 2.396", "Si 2.396"], "atoms_near_the_dopant_ang": ["P 0.000 0.000 0.000", "Si 0.000 1.909 1.383", "Si 1.909 0.000 -1.383", "Si -1.909 0.000 -1.383", "Si 0.000 -1.909 1.383", "Si 1.949 1.924 2.737", "Si 1.924 1.949 -2.737", "Si -1.924 -1.949 -2.737", "Si -1.949 -1.924 2.737", "Si -1.924 1.949 -2.737", "Si 1.949 -1.924 2.737", "Si 1.924 -1.949 -2.737", "Si -1.949 1.924 2.737", "Ge 0.000 3.873 -0.016", "Ge 3.873 0.000 0.016", "Ge 0.000 -3.873 -0.016", "Ge -3.873 0.000 0.016"]}, "lattice_strain": {"method": "r²SCAN in VASP 6.6.1 (our patched build): the doped cell's stress, less the undoped cell's and corrected for the plane waves' cutoff and the forces left on its atoms, over the host's stiffness. This is the strain that would free the cell, to first order, averaged over the dopant's orientations. It includes the free carriers' own effect. The bands below are at the undoped lattice, and the gap's further change is the undoped host's under this strain, in r²SCAN.", "known_error": "Against measured lattices, for 17 dopants in Si, Ge, diamond, GaAs, GaSb and two oxides, the median error in the strain over the dopants' density was 0.25 Å³, or 9%, with every sign right, which passed our check. In those oxides, Nb's in SrTiO₃ was 1% too large, and Sn's in In₂O₃ 37% too small. It has no layered host. ", "mean_linear_strain_percent": -0.098, "by_axis_percent": {"across c": -0.14, "along c": -0.014}, "linear_strain_over_the_dopants'_density_ang3": -2.6, "gap's_further_change_eV": -0.013}, "bands": {"method": "Each method is a self-consistent run in VASP 6.6.1 (our patched build) on the structure above, with a Gaussian smearing of 0.08 eV and no spin–orbit coupling. Our own script unfolds its orbitals by projecting them on the host's Bloch states. A doped cell's band edge is where most of the weight of the host's edge state has gone, so the dopant's own states may lie in the gap beyond it. Where the dopant splits degenerate states, an edge or valley is the mean of those that fold onto one k-point of the cell. Changes are from the same cell with no dopant, and an edge's own shift is against the mean potential at the cores of the host's atoms beyond the dopant's neighbours. A share on an atom is that of the weight within all the atoms' spheres. Carriers count as free where over half of their orbital (or 35%, if that gives a whole number of them) lies on the host's few states nearest the edge, or nearly all on its nearest dozen, and the edge itself holds some. Two filled orbitals that share one such state evenly count as one. The plane waves reach 330 eV, with the PAW files Ge_GW, P_GW and Si_GW. The undoped host's Fermi surface for that many carriers comes from fine k-meshes of its primitive cell, in the same method, at 0 K, and gives the rigid bands' values. The unfolded band's shift and slope at 2 pairs of k-points then give the values with the dopant, and those with the same carriers in a uniform background in its place. Those points lie away from the array's Bragg planes, on HSE06's surface for the nearest of 0.5, 1, 2 or 3 carriers in the cell. An ordered array also slows an orbital just by mixing in the host's states that it folds nearby, as a random alloy wouldn't. So the slope is divided by that which the same mixture of up to 14 of the nearest would have in the rigid bands. The Fermi level and the edges keep the array's repulsion between those states, except among nearly level ones, whose mean is taken. The optical mass is ne²/ε₀ωp², with ωp unscreened, so a measured plasma edge lies lower by about √ε∞. It has no enhancement by phonons. None of these functionals has the carriers' dynamical screening, which narrows a real doped crystal's gap, and only the hybrid has part of their exchange. The array folds host states near the conduction edge onto each other, and the dopant's self-consistent potential mixes them. The scattering potential is the root-mean-square matrix element between those that first become nearly level, about 0.21 eV from the edge and 0.57 Å⁻¹ apart, times the cell's volume. Where a second band is nearly level at the same wavevector, the mean includes the element with it too, which may be zero by symmetry. In the Born approximation the rate of scattering between them goes as its square. It isn't a mobility, and says nothing of scattering between other states. It's left out where the dopant mixes them strongly with further levels.", "known_error": "The masses missed our check against measured plasma energies: for 10 pairs of host and dopant, HSE06's median error was 32%, and the meta-GGAs' 19 to 34%. In HSE06, Mo in In₂O₃ got no mass, and counts as a miss. P in Ge was within 1%, Sn in In₂O₃ about 10% too light, C in GaAs 45% too heavy, and Nb in SrTiO₃ 65% too light. Two labs' masses for Al in ZnO themselves differ by a factor of 1.8. The rise of the absorption edge, or of the Fermi level over the valence edge, missed our check: for 10 donors in oxides and GaN, HSE06's was always above the measured one, by a median of 0.24 eV, or 82%, and the meta-GGAs' by 0.23 to 0.29 eV. It had the right order in 39 of the 41 pairs of one lab's samples that differ by over 0.05 eV. The gap's narrowing by carriers missed our check: for Si in β-Ga₂O₃ and Zn in GaAs, HSE06 gave only about 12% of that inferred from measurements, and the meta-GGAs about 5%. In our tests on F in ZnO and Al in Si, a cutoff of 620 eV with finer grids moved the meta-GGAs' change of gap, Fermi level and mass by at most 1%. For Al in 54 atoms of Si, a finer k-mesh moved HSE06's by 3%, 1% and under 1%. The array's shape matters. For 147 dopants in two shapes of cell, scaled to one concentration, r²SCAN's change of gap differed by a median of 0.012 eV (28% of it), and for one in ten by over 0.04 eV, or more than its own size. Between two shapes of cell, for 120 donors and acceptors in r²SCAN, the dopant's effect on the Fermi level differed by a median of 0.006 eV (2% of its depth), and for one in ten by over 0.04 eV (9%). Its effect on the mass differed by under 4% of the mass for nine in ten. ", "HSE06, a screened hybrid": {"k_mesh": "2×2×2, shifted off Γ", "spin": "It was run without spin.", "outcome": "Each dopant gives 1 free electron to the host's conduction band, or 3.8×10²⁰ cm⁻³.", "undoped_gap_eV": 0.905, "gap_change_eV": -0.056, "conduction_edge": {"shift_eV": -0.082, "weight_kept_percent": 95, "on_the_dopant_percent": 4.6}, "valence_edge": {"shift_eV": -0.026, "weight_kept_percent": 98, "on_the_dopant_percent": 0.5}, "next_valleys": [{"band": "conduction", "at": "0.33 of the way from Γ to Z", "from_the_edge_when_undoped_eV": 0.18, "change_eV": 0.027}], "free_electrons": {"with_the_dopant": {"fermi_level_above_the_conduction_edge_eV": 0.3, "fermi_level_above_the_valence_edge_eV": 1.149, "optical_mass_in_electron_masses": 0.42, "unscreened_plasma_energy_eV": 1.11}, "undoped_in_a_uniform_background": {"gap_change_eV": -0.017, "fermi_level_above_the_conduction_edge_eV": 0.301, "optical_mass_in_electron_masses": 0.417, "unscreened_plasma_energy_eV": 1.12}, "undoped_with_rigid_bands": {"fermi_level_above_the_conduction_edge_eV": 0.297, "optical_mass_in_electron_masses": 0.42, "optical_mass_by_axis": {"across c": 0.468, "along c": 0.349}, "unscreened_plasma_energy_eV": 1.11, "states_at_the_fermi_level_per_eV_cm3": 3e+21}}, "band_at_the_fermi_surface": {"slope_over_the_undoped_band's": 1.0, "at_each_pair_of_k_points": [1.01, 0.99], "with_only_the_seven_nearest_put_down_to_the_array": 1.0, "with_the_array's_own_slowing": 0.95, "weight_kept_percent": 92, "on_the_dopant_percent": 4.6, "mostly_in_its_shell": "s", "on_the_replaced_atom_when_undoped_percent": 1.3}, "scattering_potential_for_electrons_eV_ang3": 9.0}, "r²SCAN, a meta-GGA": {"k_mesh": "4×4×4, shifted off Γ", "spin": "It was run without spin.", "outcome": "Each dopant gives 1 free electron to the host's conduction band, or 3.8×10²⁰ cm⁻³.", "undoped_gap_eV": 0.553, "gap_change_eV": -0.036, "conduction_edge": {"shift_eV": -0.063, "weight_kept_percent": 95, "on_the_dopant_percent": 4.4}, "valence_edge": {"shift_eV": -0.027, "weight_kept_percent": 98, "on_the_dopant_percent": 0.5}, "next_valleys": [{"band": "conduction", "at": "0.33 of the way from Γ to Z", "from_the_edge_when_undoped_eV": 0.189, "change_eV": 0.021}], "free_electrons": {"with_the_dopant": {"fermi_level_above_the_conduction_edge_eV": 0.295, "fermi_level_above_the_valence_edge_eV": 0.811, "optical_mass_in_electron_masses": 0.436, "unscreened_plasma_energy_eV": 1.09}, "undoped_in_a_uniform_background": {"gap_change_eV": 0.0, "fermi_level_above_the_conduction_edge_eV": 0.298, "optical_mass_in_electron_masses": 0.431, "unscreened_plasma_energy_eV": 1.1}, "undoped_with_rigid_bands": {"fermi_level_above_the_conduction_edge_eV": 0.299, "optical_mass_in_electron_masses": 0.43, "optical_mass_by_axis": {"across c": 0.476, "along c": 0.361}, "unscreened_plasma_energy_eV": 1.1, "states_at_the_fermi_level_per_eV_cm3": 3.1e+21}, "rigid_bands'_change_with_spin_orbit_coupling": {"fermi_level's_depth_eV": -0.001, "optical_mass_percent": 0}}, "band_at_the_fermi_surface": {"slope_over_the_undoped_band's": 0.99, "at_each_pair_of_k_points": [0.99, 0.98], "with_only_the_seven_nearest_put_down_to_the_array": 0.99, "with_the_array's_own_slowing": 0.93, "weight_kept_percent": 92, "on_the_dopant_percent": 4.6, "mostly_in_its_shell": "s", "on_the_replaced_atom_when_undoped_percent": 1.3}, "scattering_potential_for_electrons_eV_ang3": 3.0}, "TASK, a meta-GGA made for band gaps": {"k_mesh": "4×4×4, shifted off Γ", "spin": "It was run without spin.", "outcome": "Each dopant gives 1 free electron to the host's conduction band, or 3.8×10²⁰ cm⁻³.", "undoped_gap_eV": 0.757, "gap_change_eV": -0.047, "conduction_edge": {"shift_eV": -0.077, "weight_kept_percent": 96, "on_the_dopant_percent": 3.8}, "valence_edge": {"shift_eV": -0.03, "weight_kept_percent": 99, "on_the_dopant_percent": 0.5}, "next_valleys": [{"band": "conduction", "at": "0.33 of the way from Γ to Z", "from_the_edge_when_undoped_eV": 0.254, "change_eV": 0.028}], "free_electrons": {"with_the_dopant": {"fermi_level_above_the_conduction_edge_eV": 0.342, "fermi_level_above_the_valence_edge_eV": 1.051, "optical_mass_in_electron_masses": 0.436, "unscreened_plasma_energy_eV": 1.09}, "undoped_in_a_uniform_background": {"gap_change_eV": -0.014, "fermi_level_above_the_conduction_edge_eV": 0.35, "optical_mass_in_electron_masses": 0.43, "unscreened_plasma_energy_eV": 1.1}, "undoped_with_rigid_bands": {"fermi_level_above_the_conduction_edge_eV": 0.347, "optical_mass_in_electron_masses": 0.431, "optical_mass_by_axis": {"across c": 0.493, "along c": 0.344}, "unscreened_plasma_energy_eV": 1.1, "states_at_the_fermi_level_per_eV_cm3": 2.8e+21}}, "band_at_the_fermi_surface": {"slope_over_the_undoped_band's": 0.99, "at_each_pair_of_k_points": [0.99, 0.99], "with_only_the_seven_nearest_put_down_to_the_array": 0.99, "with_the_array's_own_slowing": 0.94, "weight_kept_percent": 92, "on_the_dopant_percent": 4.4, "mostly_in_its_shell": "s", "on_the_replaced_atom_when_undoped_percent": 1.3}, "scattering_potential_for_electrons_eV_ang3": 4.0}, "LAK, a meta-GGA made for gaps and bonding": {"k_mesh": "4×4×4, shifted off Γ", "spin": "It was run without spin.", "outcome": "Each dopant gives 1 free electron to the host's conduction band, or 3.8×10²⁰ cm⁻³.", "undoped_gap_eV": 0.928, "gap_change_eV": -0.042, "conduction_edge": {"shift_eV": -0.069, "weight_kept_percent": 93, "on_the_dopant_percent": 5.0}, "valence_edge": {"shift_eV": -0.027, "weight_kept_percent": 98, "on_the_dopant_percent": 0.5}, "next_valleys": [{"band": "conduction", "at": "0.33 of the way from Γ to Z", "from_the_edge_when_undoped_eV": 0.156, "change_eV": 0.026}], "free_electrons": {"with_the_dopant": {"fermi_level_above_the_conduction_edge_eV": 0.262, "fermi_level_above_the_valence_edge_eV": 1.149, "optical_mass_in_electron_masses": 0.448, "unscreened_plasma_energy_eV": 1.08}, "undoped_in_a_uniform_background": {"gap_change_eV": 0.003, "fermi_level_above_the_conduction_edge_eV": 0.266, "optical_mass_in_electron_masses": 0.438, "unscreened_plasma_energy_eV": 1.09}, "undoped_with_rigid_bands": {"fermi_level_above_the_conduction_edge_eV": 0.268, "optical_mass_in_electron_masses": 0.438, "optical_mass_by_axis": {"across c": 0.484, "along c": 0.367}, "unscreened_plasma_energy_eV": 1.09, "states_at_the_fermi_level_per_eV_cm3": 3.2e+21}}, "band_at_the_fermi_surface": {"slope_over_the_undoped_band's": 0.98, "at_each_pair_of_k_points": [0.98, 0.98], "with_only_the_seven_nearest_put_down_to_the_array": 0.98, "with_the_array's_own_slowing": 0.91, "weight_kept_percent": 90, "on_the_dopant_percent": 5.3, "mostly_in_its_shell": "s", "on_the_replaced_atom_when_undoped_percent": 1.3}}, "agreement": "The methods agree on the number of free carriers. At the undoped lattice the gap narrows in HSE06, r²SCAN, TASK and LAK. Against the rigid bands', the optical mass changes by no more than 8% in HSE06, r²SCAN, TASK and LAK."}, "run_times": ["PBEsol relaxation of a doped cell in VASP, 6 runs (64 atoms): 176 to 500 s each on 8 vCPUs (AMD EPYC, Intel Xeon).", "r²SCAN relaxation of a doped cell in VASP (64 atoms): 601 s on 16 vCPUs (AMD EPYC).", "r²SCAN relaxation of a doped cell in VASP, 2 runs (64 to 128 atoms): 933 to 1,093 s each on 32 vCPUs (AMD EPYC).", "r²SCAN bands of the doped cell in VASP (128 atoms): 1,417 s on 32 vCPUs (AMD EPYC).", "r²SCAN stress of the doped cell in VASP (128 atoms): 1,384 s on 32 vCPUs (AMD EPYC).", "r²SCAN stress of the undoped cell in VASP (128 atoms): 2,917 s on 32 vCPUs (AMD EPYC).", "r²SCAN bands of the undoped cell in VASP (128 atoms): 1,447 s on 32 vCPUs (AMD EPYC).", "r²SCAN bands of the undoped cell with carriers in a uniform background in VASP (128 atoms): 1,881 s on 32 vCPUs (AMD EPYC).", "TASK bands of the doped cell in VASP (128 atoms): 1,180 s on 32 vCPUs (Intel Xeon).", "TASK bands of the undoped cell in VASP (128 atoms): 2,123 s on 32 vCPUs (AMD EPYC).", "TASK bands of the undoped cell with carriers in a uniform background in VASP (128 atoms): 1,611 s on 32 vCPUs (AMD EPYC).", "LAK bands of the doped cell in VASP (128 atoms): 1,616 s on 32 vCPUs (AMD EPYC).", "LAK bands of the undoped cell in VASP (128 atoms): 1,514 s on 32 vCPUs (AMD EPYC).", "LAK bands of the undoped cell with carriers in a uniform background in VASP (128 atoms): 1,284 s on 32 vCPUs (AMD EPYC).", "HSE06 bands of the doped cell in VASP (128 atoms): 12,381 s on 32 vCPUs (Intel Xeon).", "HSE06 bands of the undoped cell in VASP (128 atoms): 10,335 s on 32 vCPUs (AMD EPYC).", "HSE06 bands of the undoped cell with carriers in a uniform background in VASP (128 atoms): 11,330 s on 32 vCPUs (AMD EPYC)."]}